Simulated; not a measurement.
{"formula": "Hf3ZrO8", "space_group": "I-42m", "property": "core-level shift in X-ray photoemission", "of": {"line": "O 1s", "reference": "IrO₂, in space group 136"}, "method": {"name": "r²SCAN without spin–orbit coupling, with a core electron taken out of one atom in a supercell of 96 atoms, and the valence electrons relaxed (ΔSCF). Our own script subtracts the reference crystal's result", "program": "VASP 6.6.1, with our DFT code and pydefect 0.10.1 for a charged supercell's images", "known_error": "In our tests on 16 lines of oxides with a gap, 11 shifts were 0.4 to 1.5 eV above the measured ones, by 1.1 on average, and the others, which were Ti's and those of the narrow-gap Bi₂O₂Se, were up to 0.8 below them."}, "notes": ["The hole leaves the supercell charged. The screening part includes a correction of +0.42 eV for its periodic images, with the electrons' permittivity of 4.5 to 5.0 that our DFT code gives in r²SCAN.", "Counted from the valence band's top, as the known error's measurements of such crystals are too, a shift tells as much of that top as of the atom's charge. Counted from the Fermi level, as most spectra are, the line would lie higher by up to that top's real distance from the conduction band. The top is r²SCAN's, whose error differs between kinds of state, so a small shift between two crystals with unlike tops may be the functional's.", "The sites of O are numbered as the structure lists them, and a value without a site is the mean over its atoms.", "A positive shift is a higher binding energy than the reference's. The initial-state part is from the level's depth in the ground state, and the screening part is positive where the hole is screened less well than in the reference. Satellites, vibrations and surfaces are left out.", "The level's depth is from the crystal's own cell, and the screening part from two runs of the supercell with the same settings, with the hole and without. There the hole's atom is a species of its own, and the others may have softer PAW files.", "The reference was calculated at its measured structure.", "The remaining notes are on the crystal's structure and ground state.", "The gap in r²SCAN is typically 20 to 30% too narrow, by our tests."], "structure": {"cell": {"a": 5.067, "c": 10.419}, "sites": [["Hf", "2a", 0, 0, 0], ["Hf", "4d", 0, 0.5, 0.25], ["Zr", "2b", 0, 0, 0.5], ["O", "8i", 0.2487, 0.2487, 0.0985], ["O", "8i", 0.2498, 0.2498, 0.3478]], "relaxed_in": "r²SCAN", "starting_structure": "an ordered model of a disordered alloy, made by putting other elements into a structure from the Materials Project or the Crystallography Open Database and relaxing it with the learned potential PET-OMat"}, "values": {"binding_energy_from_the_valence_band_top_eV": 527.74, "binding_energy_shift_eV": -2.26, "initial_state_part_eV": -3.85, "screening_part_eV": 1.59, "binding_energy_from_the_valence_band_top_by_site_eV": {"O1": 527.73, "O2": 527.74}, "binding_energy_shift_by_site_eV": {"O1": -2.27, "O2": -2.26}, "initial_state_part_by_site_eV": {"O1": -3.84, "O2": -3.87}, "screening_part_by_site_eV": {"O1": 1.57, "O2": 1.61}, "counted_from": "the valence band's top", "reference_counted_from": "the Fermi level"}, "ground_state": {"method": "r²SCAN", "program": "our DFT code", "energy_above_hull_meV_per_atom": 43, "magnetic_order": "none"}, "repeats": [{"of": "a core-hole calculation", "report": ["Binding energies of O 1s by our DFT code in r²SCAN, with a hole in the same supercell and on the same scale: O1 527.71, O2 527.72 eV. Their zero is corrected by VASP's finer mesh of k-points, so this doesn't check where that lies. Less VASP's initial-state estimate, they leave a mean screening shift of +1.57 eV. Whether the crystal is treated as a metal is taken from VASP.", "The second screening shift is our DFT code's whole shift less VASP's initial-state estimate, so it includes any difference between the codes' ground-state levels."], "run_times": {"this_calculation": ["Our DFT code, r²SCAN ΔSCF core-level binding energy from a ground state and a core-hole run, 3 runs: from 97 s (48 atoms, 75 k-points) to 2.2 min (96 atoms, 9 k-points) on 16 vCPUs, summing to 5.8 min."]}}], "run_times": {"this_property": ["Our DFT code, r²SCAN DFPT permittivity and Born charges with their ground state (12 atoms, 75 k-points, further k-points of its own for the field's response): 18 s on 4 vCPUs (AMD EPYC).", "pydefect, image-charge correction: 2 s on 4 vCPUs (Intel Xeon).", "Its runs, timed or not, include those on its reference."]}}